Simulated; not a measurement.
{"material": "amorphous NbTaO₅ on InP", "family": "amorphous insulators on silicon, germanium and other cubic channels", "design": {"channel": "InP", "host": "Ta", "guest": "Nb", "share": 0.5, "nitrogen": 0}, "what": "one periodic stack of amorphous NbTaO₅ and InP(001), with two interfaces", "formula": "In48Nb19Ta19O107P40", "method": "A stack is periodic, with two abrupt interfaces on InP(001), and has no native oxide, interlayer, hydrogen or fixed charge. Both of the channel's faces end in In. The insulator has just enough extra anions to take the electrons of the faces' cut bonds. The insulator was melted and quenched between the faces by the learned potential PET-MAD, with every mass set to 25 u, under restraints that keep the channel whole, its back bonds free of anions, the anions apart and the film unpolarised. Then r²SCAN relaxed it for up to about eight steps at one k-point, with the channel's inner planes held, and lined up the two sides by the potentials at their atoms. The insulator's edges are medians over 6 cells of the glass alone, which PET-MAD quenched and r²SCAN relaxed. They are from PBE0 with 1/ε∞ of exact exchange, in one snapshot of PET-MAD's zero-point and 300 K vibrations. The channel's edges are HSE06's at r²SCAN's lattice, with the valence edge raised as spin–orbit coupling raises r²SCAN's. The code is our DFT code, but for the channel's lattice and spin–orbit shift and the glass's ε∞, which are VASP's.", "check_against_measurements": {"summary": "This method failed its check, against internal photoemission from one group on 12 channels and photoemission from seven groups on silicon. Between channels, a change in the insulator's conduction edge over the channel's valence edge was 0.68 eV off (root mean square), where 0.5 was allowed and predicting no change gives 0.70. A change of insulator was 0.69 eV off for electrons, against 0.64, and 0.87 for holes, against 0.92. Without silica, both were about twice as far off as predicting no change. Against internal photoemission, the conduction edges of insulators other than silica lay 0.5 eV too low on silicon, on average, and 0.5 eV too high on germanium. Barriers for holes were 0.7 eV too high on average, and Al₂O₃'s and HfO₂'s on silicon 0.9 to 2.3 eV too high. Nine of the alloy channels weren't compared, SiGe among them. The channel's gap, which the barrier for electrons subtracts, is unchecked, as are the density, the permittivity and the bonds.", "properties": {}}, "caveats": ["The potential feels no long-range field, and it sets where the ions near the interface end up, and so the interface's dipole. Melting eight pairs again in r²SCAN moved their mean barriers by up to 0.7 eV, and the standard errors leave that out.", "A stack has a gap if r²SCAN gives it over 0.3 eV at its one k-point. The others are averaged in, and the mean is unsound if they are the majority.", "By our own rule, a cell is partly crystallised if its cations' strongest Bragg peak is over half a perfect crystal's. Glassy ones have 0.15 to 0.4 of it, and some lie between.", "The hybrid's gaps of these glasses can miss those of real films by about 2 eV either way. Silica's is 9.9 eV against a measured 8.9 (Afanas'ev and Stesmans, 2000)."], "this_stack": {"electron_barrier_ev": 1.917, "hole_barrier_ev": 1.841, "r2scan_gap_at_one_k_point_ev": 1.548}, "mean_of_all_stacks": {"electron_barrier_ev": 1.304, "hole_barrier_ev": 2.455, "percent_with_a_gap": 100.0}, "partly_crystallised": false, "strongest_bragg_peak_of_the_cations": 0.253, "mean_atom_of_the_channel_faces": {"bonds_to_insulator_anions": 2.625, "bonds_to_insulator_cations": 0.0, "bonds_along_the_face": 0.0, "share_with_under_four_bonds": 0.0}, "largest_force_left_ev_angstrom": 0.295, "quench_ps": 13.8, "structure_from_learned_potential": {"lattice_angstrom": [[11.81, 0.0, 0.0], [0.0, 11.81, 0.0], [0.0, 0.0, 38.169]], "sites_fractional": [["In", 0.9596, 0.9637, 0.3914], ["In", 0.2638, 0.2641, 0.3825], ["In", 0.9807, 0.4831, 0.3909], ["In", 0.2653, 0.7746, 0.3831], ["In", 0.5142, 0.9984, 0.3905], ["In", 0.7725, 0.2775, 0.391], ["In", 0.4966, 0.5215, 0.3873], ["In", 0.7454, 0.747, 0.3678], ["P", 0.1218, 0.3805, 0.3489], ["P", 0.3796, 0.119, 0.3498], ["P", 0.1212, 0.8876, 0.3492], ["P", 0.3681, 0.6279, 0.3462], ["P", 0.6287, 0.3828, 0.3497], ["P", 0.8702, 0.1218, 0.3519], ["P", 0.6152, 0.8863, 0.3421], ["P", 0.8913, 0.6197, 0.3444], ["In", 0.9984, 0.2464, 0.3109], ["In", 0.2512, 0.0035, 0.3093], ["In", 0.0097, 0.7562, 0.3085], ["In", 0.2464, 0.4989, 0.3084], ["In", 0.5051, 0.2516, 0.3112], ["In", 0.7534, 0.0076, 0.3081], ["In", 0.4952, 0.7477, 0.3073], ["In", 0.7514, 0.4994, 0.3087], ["P", 0.125, 0.125, 0.2707], ["P", 0.375, 0.375, 0.2707], ["P", 0.125, 0.625, 0.2707], ["P", 0.375, 0.875, 0.2707], ["P", 0.625, 0.125, 0.2707], ["P", 0.875, 0.375, 0.2707], ["P", 0.625, 0.625, 0.2707], ["P", 0.875, 0.875, 0.2707], ["In", 0.0, 0.0, 0.2321], ["In", 0.25, 0.25, 0.2321], ["In", 0.0, 0.5, 0.2321], ["In", 0.25, 0.75, 0.2321], ["In", 0.5, 0.0, 0.2321], ["In", 0.75, 0.25, 0.2321], ["In", 0.5, 0.5, 0.2321], ["In", 0.75, 0.75, 0.2321], ["P", 0.125, 0.375, 0.1934], ["P", 0.375, 0.125, 0.1934], ["P", 0.125, 0.875, 0.1934], ["P", 0.375, 0.625, 0.1934], ["P", 0.625, 0.375, 0.1934], ["P", 0.875, 0.125, 0.1934], ["P", 0.625, 0.875, 0.1934], ["P", 0.875, 0.625, 0.1934], ["In", 0.0, 0.25, 0.1547], ["In", 0.25, 0.0, 0.1547], ["In", 0.0, 0.75, 0.1547], ["In", 0.25, 0.5, 0.1547], ["In", 0.5, 0.25, 0.1547], ["In", 0.75, 0.0, 0.1547], ["In", 0.5, 0.75, 0.1547], ["In", 0.75, 0.5, 0.1547], ["P", 0.125, 0.125, 0.116], ["P", 0.375, 0.375, 0.116], ["P", 0.125, 0.625, 0.116], ["P", 0.375, 0.875, 0.116], ["P", 0.625, 0.125, 0.116], ["P", 0.875, 0.375, 0.116], ["P", 0.625, 0.625, 0.116], ["P", 0.875, 0.875, 0.116], ["In", 0.9983, 0.0037, 0.077], ["In", 0.2538, 0.2512, 0.0748], ["In", 0.0032, 0.4951, 0.075], ["In", 0.2561, 0.7457, 0.0782], ["In", 0.4984, 0.0025, 0.0776], ["In", 0.7496, 0.2546, 0.0767], ["In", 0.4995, 0.4956, 0.078], ["In", 0.7521, 0.7504, 0.0781], ["P", 0.1402, 0.3832, 0.0317], ["P", 0.3811, 0.1241, 0.035], ["P", 0.1388, 0.8803, 0.0419], ["P", 0.3774, 0.6194, 0.039], ["P", 0.6198, 0.3765, 0.0385], ["P", 0.8759, 0.1319, 0.0389], ["P", 0.6367, 0.8888, 0.0416], ["P", 0.8723, 0.6243, 0.0386], ["In", 0.0289, 0.2272, 0.0008], ["In", 0.2718, 0.9805, 0.9981], ["In", 0.9999, 0.7662, 0.0078], ["In", 0.2355, 0.5485, 0.9915], ["In", 0.5107, 0.2435, 0.9948], ["In", 0.747, 0.0059, 0.9948], ["In", 0.5224, 0.7466, 0.0089], ["In", 0.7273, 0.5189, 0.0005], ["O", 0.3202, 0.0741, 0.5069], ["O", 0.9897, 0.0078, 0.9054], ["O", 0.647, 0.6596, 0.9772], ["Ta", 0.0606, 0.3645, 0.9122], ["Ta", 0.9454, 0.1763, 0.5351], ["O", 0.0057, 0.2483, 0.4924], ["O", 0.0213, 0.0423, 0.5213], ["O", 0.4295, 0.6352, 0.429], ["O", 0.6922, 0.8855, 0.9571], ["Ta", 0.9522, 0.4223, 0.8259], ["O", 0.9975, 0.228, 0.5776], ["O", 0.5772, 0.1693, 0.4074], ["O", 0.3476, 0.0745, 0.8095], ["O", 0.5344, 0.2881, 0.9092], ["O", 0.2089, 0.3696, 0.9299], ["O", 0.5989, 0.0715, 0.6072], ["O", 0.2777, 0.6237, 0.8441], ["Ta", 0.2006, 0.7675, 0.8526], ["Nb", 0.6817, 0.0578, 0.6506], ["O", 0.404, 0.9136, 0.666], ["Ta", 0.9932, 0.9818, 0.9539], ["O", 0.8073, 0.267, 0.5233], ["O", 0.4066, 0.3574, 0.4023], ["O", 0.6804, 0.833, 0.8873], ["O", 0.9921, 0.5067, 0.9265], ["O", 0.399, 0.4811, 0.9037], ["Nb", 0.8105, 0.662, 0.7866], ["O", 0.7645, 0.9619, 0.7438], ["O", 0.7852, 0.9031, 0.4879], ["Nb", 0.6229, 0.2436, 0.8714], ["Ta", 0.2156, 0.2339, 0.6835], ["Ta", 0.6853, 0.7527, 0.933], ["O", 0.0457, 0.2179, 0.8915], ["O", 0.1629, 0.3014, 0.7256], ["O", 0.0543, 0.8316, 0.9506], ["O", 0.864, 0.0901, 0.9577], ["O", 0.9534, 0.309, 0.4121], ["O", 0.3693, 0.3929, 0.8364], ["O", 0.9025, 0.9076, 0.9907], ["O", 0.4734, 0.0183, 0.8936], ["O", 0.7264, 0.67, 0.8272], ["O", 0.103, 0.0746, 0.9766], ["O", 0.0378, 0.7427, 0.4968], ["Ta", 0.6586, 0.8734, 0.7587], ["O", 0.0586, 0.419, 0.8658], ["Ta", 0.7037, 0.9372, 0.8513], ["O", 0.8541, 0.7158, 0.9323], ["Ta", 0.7139, 0.5597, 0.4387], ["O", 0.7608, 0.3935, 0.9647], ["O", 0.3279, 0.1265, 0.6931], ["O", 0.0942, 0.8983, 0.8581], ["O", 0.6918, 0.0893, 0.8628], ["Nb", 0.9723, 0.1425, 0.6233], ["O", 0.1807, 0.2117, 0.8312], ["O", 0.0018, 0.0068, 0.6115], ["Nb", 0.5111, 0.2851, 0.4331], ["Ta", 0.0726, 0.7165, 0.4484], ["O", 0.5874, 0.8992, 0.4358], ["O", 0.5563, 0.2938, 0.4899], ["O", 0.3885, 0.8389, 0.9871], ["Ta", 0.4074, 0.2149, 0.5087], ["O", 0.8513, 0.5163, 0.857], ["O", 0.8484, 0.9073, 0.8392], ["O", 0.3004, 0.6493, 0.951], ["O", 0.6303, 0.9081, 0.808], ["O", 0.5361, 0.5775, 0.8436], ["O", 0.5868, 0.4407, 0.4341], ["O", 0.171, 0.9141, 0.4868], ["O", 0.6657, 0.1715, 0.9751], ["Nb", 0.3485, 0.071, 0.9109], ["Nb", 0.0316, 0.2161, 0.4439], ["O", 0.7213, 0.9202, 0.6531], ["O", 0.5123, 0.757, 0.9295], ["O", 0.3354, 0.2302, 0.8853], ["O", 0.5365, 0.9069, 0.7307], ["O", 0.659, 0.3887, 0.8547], ["Nb", 0.0014, 0.8773, 0.8155], ["O", 0.7955, 0.8784, 0.4066], ["O", 0.8241, 0.1466, 0.6426], ["O", 0.3257, 0.9529, 0.7416], ["Nb", 0.0586, 0.8807, 0.5236], ["O", 0.0795, 0.6317, 0.9777], ["O", 0.8085, 0.4724, 0.4116], ["O", 0.2937, 0.9527, 0.9431], ["O", 0.2807, 0.339, 0.6596], ["O", 0.382, 0.1783, 0.9491], ["O", 0.177, 0.2285, 0.4286], ["O", 0.4217, 0.932, 0.5531], ["Nb", 0.339, 0.2204, 0.8315], ["O", 0.4792, 0.1653, 0.5511], ["O", 0.1897, 0.8713, 0.5506], ["O", 0.2294, 0.0462, 0.8774], ["Nb", 0.3047, 0.9218, 0.516], ["Ta", 0.2511, 0.9751, 0.7825], ["Nb", 0.4662, 0.7715, 0.4462], ["Ta", 0.5479, 0.0236, 0.5629], ["O", 0.641, 0.0375, 0.5226], ["O", 0.4013, 0.8628, 0.4075], ["O", 0.299, 0.8012, 0.8922], ["O", 0.9833, 0.0744, 0.4334], ["O", 0.4016, 0.2036, 0.4557], ["O", 0.9655, 0.2924, 0.9521], ["O", 0.0395, 0.5721, 0.4326], ["O", 0.07, 0.7305, 0.8234], ["O", 0.6429, 0.6357, 0.3983], ["Ta", 0.3787, 0.3352, 0.9263], ["O", 0.815, 0.6855, 0.4463], ["O", 0.9119, 0.8568, 0.5447], ["O", 0.0059, 0.0528, 0.826], ["O", 0.6661, 0.8895, 0.5687], ["O", 0.8343, 0.077, 0.556], ["O", 0.098, 0.9111, 0.7787], ["Ta", 0.4332, 0.9997, 0.7012], ["O", 0.0925, 0.6922, 0.8926], ["O", 0.085, 0.1861, 0.6553], ["O", 0.5694, 0.0842, 0.6847], ["O", 0.4197, 0.3812, 0.9712], ["O", 0.7397, 0.4809, 0.4849], ["Nb", 0.7149, 0.3267, 0.4889], ["Nb", 0.7951, 0.2482, 0.9504], ["Ta", 0.6966, 0.5465, 0.8611], ["O", 0.6132, 0.7111, 0.4638], ["O", 0.2207, 0.7323, 0.4343], ["Nb", 0.1679, 0.2656, 0.7747], ["O", 0.3195, 0.2866, 0.7837], ["O", 0.3904, 0.8194, 0.4875], ["O", 0.5105, 0.2101, 0.84], ["O", 0.678, 0.5999, 0.9051], ["Nb", 0.3952, 0.5263, 0.8566], ["O", 0.7036, 0.7135, 0.7531], ["Nb", 0.0757, 0.0788, 0.8678], ["Ta", 0.7733, 0.9413, 0.5387], ["O", 0.8726, 0.2998, 0.8275], ["O", 0.0045, 0.8214, 0.4213], ["Nb", 0.731, 0.8281, 0.4495], ["O", 0.7669, 0.2507, 0.9046], ["Nb", 0.0093, 0.6673, 0.9311], ["O", 0.9015, 0.7851, 0.7841], ["O", 0.0675, 0.3758, 0.7917], ["O", 0.8835, 0.5237, 0.7866], ["Ta", 0.3616, 0.7864, 0.9382], ["O", 0.748, 0.2611, 0.4472], ["O", 0.3149, 0.3225, 0.5186], ["O", 0.2761, 0.8509, 0.8163], ["O", 0.1617, 0.1095, 0.7682]]}, "structure_after_r2scan": {"lattice_angstrom": [[11.81, 0.0, 0.0], [0.0, 11.81, 0.0], [0.0, 0.0, 38.169]], "sites_fractional": [["In", 0.9563, 0.9554, 0.3922], ["In", 0.258, 0.2565, 0.384], ["In", 0.9771, 0.4736, 0.3912], ["In", 0.2609, 0.7667, 0.384], ["In", 0.512, 0.9903, 0.3918], ["In", 0.7669, 0.2674, 0.393], ["In", 0.4942, 0.5126, 0.3876], ["In", 0.7408, 0.7379, 0.3685], ["P", 0.1199, 0.3755, 0.3493], ["P", 0.378, 0.1138, 0.3513], ["P", 0.1189, 0.8837, 0.3501], ["P", 0.3661, 0.6229, 0.3467], ["P", 0.6281, 0.3768, 0.3506], ["P", 0.8673, 0.1168, 0.353], ["P", 0.6134, 0.881, 0.3428], ["P", 0.8901, 0.6145, 0.3452], ["In", 0.995, 0.2423, 0.3112], ["In", 0.2491, 0.0006, 0.3098], ["In", 0.0067, 0.7533, 0.3088], ["In", 0.244, 0.4959, 0.3085], ["In", 0.5026, 0.2486, 0.3118], ["In", 0.7509, 0.0045, 0.3085], ["In", 0.4917, 0.7445, 0.3075], ["In", 0.7485, 0.4959, 0.309], ["P", 0.125, 0.125, 0.2707], ["P", 0.375, 0.375, 0.2707], ["P", 0.125, 0.625, 0.2707], ["P", 0.375, 0.875, 0.2707], ["P", 0.625, 0.125, 0.2707], ["P", 0.875, 0.375, 0.2707], ["P", 0.625, 0.625, 0.2707], ["P", 0.875, 0.875, 0.2707], ["In", 0.0, 0.0, 0.2321], ["In", 0.25, 0.25, 0.2321], ["In", 0.0, 0.5, 0.2321], ["In", 0.25, 0.75, 0.2321], ["In", 0.5, 0.0, 0.2321], ["In", 0.75, 0.25, 0.2321], ["In", 0.5, 0.5, 0.2321], ["In", 0.75, 0.75, 0.2321], ["P", 0.125, 0.375, 0.1934], ["P", 0.375, 0.125, 0.1934], ["P", 0.125, 0.875, 0.1934], ["P", 0.375, 0.625, 0.1934], ["P", 0.625, 0.375, 0.1934], ["P", 0.875, 0.125, 0.1934], ["P", 0.625, 0.875, 0.1934], ["P", 0.875, 0.625, 0.1934], ["In", 0.0, 0.25, 0.1547], ["In", 0.25, 0.0, 0.1547], ["In", 0.0, 0.75, 0.1547], ["In", 0.25, 0.5, 0.1547], ["In", 0.5, 0.25, 0.1547], ["In", 0.75, 0.0, 0.1547], ["In", 0.5, 0.75, 0.1547], ["In", 0.75, 0.5, 0.1547], ["P", 0.125, 0.125, 0.116], ["P", 0.375, 0.375, 0.116], ["P", 0.125, 0.625, 0.116], ["P", 0.375, 0.875, 0.116], ["P", 0.625, 0.125, 0.116], ["P", 0.875, 0.375, 0.116], ["P", 0.625, 0.625, 0.116], ["P", 0.875, 0.875, 0.116], ["In", 0.9997, 0.0018, 0.0762], ["In", 0.2534, 0.2503, 0.0745], ["In", 0.0032, 0.4941, 0.075], ["In", 0.2545, 0.7479, 0.0775], ["In", 0.4964, 0.0024, 0.0773], ["In", 0.7524, 0.2519, 0.0772], ["In", 0.496, 0.4995, 0.0782], ["In", 0.7514, 0.7499, 0.0779], ["P", 0.1354, 0.3777, 0.0314], ["P", 0.3789, 0.1224, 0.0347], ["P", 0.1416, 0.8833, 0.0405], ["P", 0.373, 0.6183, 0.0383], ["P", 0.6244, 0.381, 0.0411], ["P", 0.8709, 0.1262, 0.0386], ["P", 0.6303, 0.883, 0.0417], ["P", 0.8729, 0.6235, 0.0389], ["In", 0.023, 0.2202, 0.0006], ["In", 0.2693, 0.987, 0.9935], ["In", 0.9998, 0.7658, 0.0079], ["In", 0.2261, 0.5438, 0.9927], ["In", 0.5199, 0.2466, 0.0007], ["In", 0.741, 0.9954, 0.9951], ["In", 0.5152, 0.7455, 0.0066], ["In", 0.7314, 0.5156, 0.0006], ["O", 0.317, 0.0547, 0.5078], ["O", 0.9878, 0.996, 0.905], ["O", 0.6437, 0.6519, 0.9787], ["Ta", 0.0522, 0.3437, 0.9123], ["Ta", 0.936, 0.1588, 0.5358], ["O", 0.0011, 0.2316, 0.4942], ["O", 0.01, 0.0226, 0.523], ["O", 0.4273, 0.6246, 0.4295], ["O", 0.6883, 0.8741, 0.9573], ["Ta", 0.9172, 0.3902, 0.8272], ["O", 0.9861, 0.202, 0.5793], ["O", 0.5779, 0.1659, 0.4088], ["O", 0.3381, 0.0566, 0.8042], ["O", 0.5196, 0.2496, 0.9084], ["O", 0.2003, 0.3516, 0.9298], ["O", 0.5765, 0.039, 0.6094], ["O", 0.2567, 0.5999, 0.8455], ["Ta", 0.1896, 0.7485, 0.8526], ["Nb", 0.6614, 0.0236, 0.6524], ["O", 0.3893, 0.8879, 0.6656], ["Ta", 0.986, 0.9742, 0.9535], ["O", 0.7998, 0.2545, 0.5248], ["O", 0.3995, 0.3514, 0.404], ["O", 0.6683, 0.8155, 0.8875], ["O", 0.9945, 0.4926, 0.9275], ["O", 0.3839, 0.4503, 0.9014], ["Nb", 0.7889, 0.6373, 0.7859], ["O", 0.7467, 0.9389, 0.7415], ["O", 0.7864, 0.8898, 0.4881], ["Nb", 0.6123, 0.224, 0.8701], ["Ta", 0.1919, 0.2056, 0.6836], ["Ta", 0.6791, 0.7403, 0.9336], ["O", 0.0596, 0.1947, 0.8926], ["O", 0.1361, 0.2774, 0.725], ["O", 0.0397, 0.8203, 0.9521], ["O", 0.8543, 0.0783, 0.9565], ["O", 0.951, 0.3009, 0.4132], ["O", 0.3597, 0.3717, 0.8329], ["O", 0.8981, 0.9057, 0.9927], ["O", 0.4635, 0.991, 0.895], ["O", 0.7082, 0.6521, 0.8268], ["O", 0.0953, 0.0672, 0.9767], ["O", 0.0314, 0.7258, 0.4975], ["Ta", 0.6415, 0.8524, 0.7581], ["O", 0.0267, 0.3914, 0.8656], ["Ta", 0.6914, 0.9186, 0.8512], ["O", 0.8445, 0.6976, 0.9336], ["Ta", 0.7117, 0.5491, 0.4398], ["O", 0.7611, 0.3804, 0.9678], ["O", 0.3084, 0.1021, 0.6937], ["O", 0.0791, 0.8795, 0.8579], ["O", 0.682, 0.0704, 0.8635], ["Nb", 0.9547, 0.1083, 0.6234], ["O", 0.169, 0.1861, 0.8299], ["O", 0.9884, 0.975, 0.6099], ["Nb", 0.5034, 0.2771, 0.4342], ["Ta", 0.0681, 0.7061, 0.4488], ["O", 0.583, 0.8903, 0.4369], ["O", 0.5539, 0.2773, 0.4906], ["O", 0.3856, 0.8443, 0.9848], ["Ta", 0.4075, 0.1952, 0.5097], ["O", 0.8267, 0.4945, 0.8577], ["O", 0.8374, 0.8871, 0.8411], ["O", 0.2927, 0.6441, 0.9529], ["O", 0.6209, 0.8891, 0.8076], ["O", 0.5149, 0.5701, 0.8454], ["O", 0.5841, 0.428, 0.4363], ["O", 0.1609, 0.8984, 0.488], ["O", 0.6608, 0.1623, 0.9776], ["Nb", 0.3325, 0.0474, 0.9062], ["Nb", 0.0263, 0.2066, 0.445], ["O", 0.6943, 0.8843, 0.6565], ["O", 0.5062, 0.7436, 0.9326], ["O", 0.3238, 0.2076, 0.882], ["O", 0.5141, 0.8856, 0.7326], ["O", 0.6285, 0.3779, 0.8573], ["Nb", 0.9863, 0.8547, 0.8156], ["O", 0.7916, 0.867, 0.4071], ["O", 0.8066, 0.1048, 0.6429], ["O", 0.302, 0.9216, 0.7395], ["Nb", 0.0472, 0.8609, 0.5252], ["O", 0.0712, 0.6223, 0.9791], ["O", 0.8041, 0.4627, 0.4122], ["O", 0.2704, 0.9347, 0.9398], ["O", 0.2505, 0.3094, 0.6576], ["O", 0.3387, 0.1526, 0.9466], ["O", 0.1723, 0.2187, 0.4302], ["O", 0.4071, 0.9084, 0.5554], ["Nb", 0.3286, 0.2019, 0.828], ["O", 0.4784, 0.1405, 0.5515], ["O", 0.1792, 0.8523, 0.5515], ["O", 0.2268, 0.016, 0.8701], ["Nb", 0.294, 0.9031, 0.5162], ["Ta", 0.236, 0.9525, 0.781], ["Nb", 0.4616, 0.7613, 0.4465], ["Ta", 0.536, 0.9941, 0.5639], ["O", 0.6265, 0.0037, 0.5219], ["O", 0.3983, 0.8534, 0.4083], ["O", 0.2963, 0.7817, 0.8904], ["O", 0.9767, 0.0658, 0.4346], ["O", 0.3977, 0.1892, 0.4566], ["O", 0.9585, 0.2767, 0.9511], ["O", 0.0352, 0.5623, 0.4331], ["O", 0.0569, 0.7105, 0.824], ["O", 0.6395, 0.6267, 0.3996], ["Ta", 0.3662, 0.3034, 0.9258], ["O", 0.8118, 0.6745, 0.4475], ["O", 0.9023, 0.836, 0.5464], ["O", 0.9912, 0.0344, 0.8251], ["O", 0.6611, 0.8696, 0.571], ["O", 0.8204, 0.0595, 0.5556], ["O", 0.0822, 0.887, 0.7787], ["Ta", 0.4129, 0.9742, 0.701], ["O", 0.0861, 0.6828, 0.8943], ["O", 0.0635, 0.1474, 0.6572], ["O", 0.5516, 0.0578, 0.6865], ["O", 0.4221, 0.3513, 0.9689], ["O", 0.7376, 0.4708, 0.4857], ["Nb", 0.7122, 0.3162, 0.4898], ["Nb", 0.7856, 0.2361, 0.9507], ["Ta", 0.674, 0.5331, 0.8624], ["O", 0.6098, 0.703, 0.4645], ["O", 0.2166, 0.722, 0.4348], ["Nb", 0.1427, 0.241, 0.7739], ["O", 0.2946, 0.2696, 0.7813], ["O", 0.384, 0.8047, 0.4881], ["O", 0.4985, 0.1884, 0.8388], ["O", 0.6637, 0.5857, 0.9067], ["Nb", 0.3783, 0.5036, 0.8556], ["O", 0.6834, 0.6922, 0.7527], ["Nb", 0.0715, 0.0593, 0.865], ["Ta", 0.7639, 0.9217, 0.5392], ["O", 0.8297, 0.2732, 0.8326], ["O", 0.0002, 0.8126, 0.4223], ["Nb", 0.7271, 0.818, 0.4499], ["O", 0.7507, 0.2428, 0.9056], ["Nb", 0.0014, 0.6522, 0.9321], ["O", 0.8813, 0.7601, 0.7859], ["O", 0.0306, 0.3354, 0.793], ["O", 0.854, 0.4945, 0.788], ["Ta", 0.3539, 0.7774, 0.9373], ["O", 0.7553, 0.2495, 0.4495], ["O", 0.3174, 0.3023, 0.5217], ["O", 0.263, 0.8311, 0.8159], ["O", 0.1453, 0.0855, 0.7669]]}, "definitions": "The barrier for holes is the channel's valence edge less the insulator's, and that for electrons is the insulator's conduction edge less the channel's. By our own rule, the glass's valence edge passes over one filled level for every 20 anions, which in oxides usually puts it 0.2 to 0.7 eV under the highest, and with nitrogen can put it further. Its conduction edge passes over up to as many empty levels that are spread over fewer than ten atoms.", "run_times": ["r²SCAN and HSE06 on the channel's crystal in our DFT code (8 atoms): 28 s on 16 vCPUs (AMD EPYC).", "melt, quench and vibrations of the glass with PET-MAD, 6 runs (98 atoms): 1,525 to 1,622 s each on 4 vCPUs (AMD EPYC).", "r²SCAN relaxation of the glass in our DFT code, 6 runs (98 atoms): 204 to 607 s each on 16 vCPUs (AMD EPYC, Intel Xeon).", "levels of the glass in our DFT code, once with HSE06 and twice with dielectric-dependent PBE0, 6 runs (98 atoms): 235 to 574 s each on 16 vCPUs (AMD EPYC, Intel Xeon).", "melt and quench of the insulator on the channel with PET-MAD, 10 runs (233 atoms): 702 to 1,533 s each on 16 vCPUs (AMD EPYC, Intel Xeon).", "r²SCAN relaxation of the stack in our DFT code, 10 runs (233 atoms): 238 to 518 s each on 16 vCPUs (AMD EPYC, Intel Xeon)."]}